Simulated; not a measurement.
{"material": "amorphous Si₈₁Al₁₀B₉ oxynitride with 75% N", "nominal_atomic_percent": {"Al": 4.19, "B": 3.77, "N": 43.56, "O": 14.52, "Si": 33.96}, "how_its_cells_were_made": "The learned potential PET-MAD-S 1.6 cooled 6 melts of about 99 atoms (starting temperature 4000 to 4400 K) at 110 to 120 K/ps, with its pressure corrected to DFT's, to 45% of their starting temperature, and then to 300 K in a few ps. VASP, in r²SCAN+rVV10 without spin, then relaxed each glass's atoms and volume at 0 K. Springs kept the hot anions from pairing. So fast a quench leaves more disorder than a real glass has, and the composition may really crystallise or unmix.", "cell": "Number 5 of 6. One cell's values scatter about the glass's.", "atoms_in_the_cell": {"Al": 5, "B": 4, "N": 43, "O": 15, "Si": 33}, "structure": {"method": "A learned potential's quench, last relaxed in r²SCAN+rVV10 by our DFT code.", "cubic_cell_side_angstrom": 10.243, "positions_angstrom": {"Al": [[7.34, 6.37, 0.73], [6.13, 8.76, 2.0], [4.9, 0.64, 9.6], [4.97, 9.22, 4.79], [5.9, 2.34, 4.82]], "B": [[2.38, 6.93, 8.57], [9.74, 9.34, 6.57], [8.85, 9.71, 4.35], [6.78, 2.08, 0.58]], "N": [[1.33, 7.88, 9.37], [8.58, 4.16, 5.56], [5.56, 5.82, 0.17], [5.67, 3.04, 0.8], [8.01, 2.14, 1.34], [6.66, 0.96, 9.97], [0.79, 9.51, 7.18], [9.68, 3.93, 10.15], [6.4, 7.34, 8.32], [1.5, 10.16, 4.5], [1.97, 9.46, 1.66], [4.68, 5.19, 2.63], [7.78, 7.76, 1.9], [3.82, 1.19, 1.08], [6.85, 5.99, 4.04], [7.85, 6.24, 6.37], [9.21, 9.36, 9.89], [0.3, 7.4, 1.76], [2.93, 6.76, 1.22], [5.22, 8.56, 0.36], [5.24, 7.99, 3.42], [9.56, 6.46, 4.18], [2.82, 4.05, 6.4], [7.6, 2.16, 4.13], [2.47, 1.33, 6.74], [9.59, 3.63, 2.86], [4.94, 9.87, 8.11], [3.42, 8.91, 5.83], [7.5, 4.82, 1.61], [9.05, 8.34, 7.34], [0.57, 2.57, 4.73], [5.75, 3.96, 5.64], [4.0, 2.24, 8.97], [1.67, 4.99, 2.92], [1.4, 1.86, 2.42], [1.09, 3.16, 7.88], [8.8, 6.66, 9.97], [4.22, 6.2, 5.31], [1.47, 1.53, 9.82], [2.05, 7.54, 3.98], [6.29, 0.29, 2.54], [3.74, 7.37, 8.94], [9.25, 0.31, 3.21]], "O": [[9.29, 10.14, 5.56], [7.46, 4.8, 8.76], [2.09, 5.54, 8.8], [5.6, 0.71, 5.63], [9.94, 5.41, 7.77], [7.54, 0.26, 7.69], [9.16, 1.63, 8.87], [4.89, 5.06, 7.81], [3.84, 10.06, 3.44], [0.77, 5.18, 5.79], [4.69, 2.27, 3.55], [8.07, 8.62, 4.29], [6.43, 8.74, 6.18], [3.11, 3.96, 0.9], [2.11, 6.84, 6.97]], "Si": [[7.48, 7.7, 7.05], [9.18, 7.94, 0.78], [8.07, 7.13, 3.59], [6.14, 10.18, 6.98], [1.49, 5.04, 7.34], [2.05, 0.9, 1.12], [5.09, 8.37, 8.8], [9.44, 5.62, 5.86], [8.13, 0.44, 9.25], [4.36, 4.74, 6.27], [8.72, 3.69, 1.39], [5.19, 6.37, 3.84], [7.09, 4.99, 5.43], [2.37, 9.18, 3.39], [2.45, 1.98, 8.38], [0.54, 1.02, 3.71], [0.76, 6.57, 3.26], [5.84, 4.57, 1.49], [1.7, 2.77, 6.18], [0.99, 3.43, 3.08], [0.06, 8.7, 8.57], [2.1, 10.01, 6.15], [4.71, 0.98, 2.61], [9.04, 5.23, 9.14], [8.98, 3.1, 4.38], [4.06, 2.79, 0.32], [3.08, 5.22, 1.97], [2.91, 7.31, 5.55], [6.07, 5.68, 8.68], [4.3, 7.09, 0.29], [7.77, 1.18, 2.75], [0.13, 2.59, 9.28], [1.66, 7.91, 0.83]]}}, "density": {"method": "The volume that VASP's r²SCAN+rVV10 gave after the learned potential's quench.", "known_error": "It was 4% from the measured density (root mean square) in 45 oxide glasses and dense films.", "g_per_cm3": 3.01}, "thermal_conductivity": {"method": "Calculated by the harmonic theory of Allen and Feldman, in r²SCAN+rVV10 without spin, by our plane-wave PAW DFT code. That relaxed the cell's atoms again at its volume, to 0.003 eV/Å, and found its force constants by perturbation theory, at 500 eV and Γ. They were interpolated to 4×4×4 wavevectors, with the long-ranged forces of the Born charges. A mode's diffusivity sums its couplings to the others by the heat flux, and we gave that sum's delta function a Gaussian's standard deviation of 1.8 meV, which is four spacings of the lower half of the modes. The modes have Bose–Einstein statistics, and the structure is frozen at every temperature. Anharmonicity, the long free paths of sound waves, any electrons' heat and a film's interfaces are left out.", "known_error": "It usually reads low, and it failed its check on films. For about 55 bulk oxide glasses at room temperature, it gave a median 0.8 of the measured value, and 0.65 to 1.1 for eight in ten. About a quarter of those were measured as diffusivities, which we multiplied by our own heat capacities. For 19 oxide and nitride films the median was 0.8 too, but that range was 0.5 to 1.6, and it predicted the changes between one laboratory's films no better than assuming none. In–Zn and In–Ga–Zn oxides read 0.45 to 0.75, and no oxide of Hf or Zr could be checked. Other temperatures are nearly unchecked, and the cold values can be much lower still, as Si₃N₄'s was at 100 K.", "cautions": ["Some of these results are doubtful; see the notes after them."], "at_300_k_w_per_m_k": 1.35, "along_x_y_and_z_at_300_k_w_per_m_k": [1.47, 1.3, 1.3], "by_temperature_w_per_m_k": {"100 K": 0.483, "150 K": 0.793, "200 K": 1.04, "250 K": 1.22, "300 K": 1.35, "400 K": 1.54, "500 K": 1.65, "600 K": 1.72}, "notes_on_the_results": {"cautions": ["In this cell, halving or doubling the Gaussian changes the value at 100 K by 14%."]}}, "dielectric_response": {"method": "Perturbation theory in r²SCAN+rVV10 by our DFT code, on a shifted 2×2×2 mesh, with the ions' part from the harmonic modes at Γ. One soft mode can dominate that part in a cell.", "known_error": "These weren't themselves checked against measurements. In 356 oxide cells both constants were a median 2% above those of a method in VASP, whose static constant erred by about 25% against measured oxides. That one was 1.6 to 1.8 times too high for five of nine films with much La or Zr, and only 0.4 to 0.6 of the four highest measured constants, those of Nb₂O₅, SrTa₂O₆, LaLuO₃ and a bismuth borate.", "electronic_dielectric_constant": 3.77, "static_dielectric_constant": 8.7, "mean_born_charges_e": {"Al": 2.78, "B": 2.23, "N": -2.38, "O": -1.99, "Si": 3.31}}, "run_times": ["r²SCAN+rVV10 relaxation, perturbation theory with a field and Allen–Feldman sums in our DFT code (100 atoms): 331 s on 16 vCPUs (AMD EPYC)."]}